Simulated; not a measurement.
{"material": "amorphous SiO₂/largely crystalline HfO₂ with an oxide layer of 75% Be and 25% Ti", "family": "dipole layers between amorphous silica and largely crystalline hafnia", "design": {"dopant": "Ti", "codopant": "Be", "share": 75}, "added_cations_1e14_per_cm2": {"Be": 5.44, "Ti": 1.81}, "method": "Learned potentials made this structure. NEP89 quenched the two films, and PET-MAD relaxed them, and then, with every mass set to 25 u, melted the middle of the stack at 5000 K, held it at 3200 K for 4.5 ps, cooled it to 1400 K in 9 ps and then to 100 K, and relaxed it. r²SCAN at 500 eV (PAW, Γ point, dipole correction) then relaxed it for up to 12 steps, towards 0.12 eV/Å. Atoms tagged 0 stayed where the potentials put them, and those tagged 2 moved as one body. The undoped stacks' and crystalline oxides' values were calculated beforehand in the DFT code, with the same PAW files. A threshold shift is the vacuum step of a blank, which is the same stack with a layer of HfO₂, less this stack's.", "check_against_measurements": "This method missed its check: for six elements, differences between mean shifts were 0.32 V off, where 0.25 was allowed and predicting no change gives 0.44. That supports a large change's direction, and not its size. The other quantities are unchecked. No measured shift was compared for Be. Measured with Ti alone, in other stacks: about +0.25 V for 1 nm of its oxide (Maeng et al., Applied Physics Letters 96, 082905, 2010).", "limits": "There is no silicon channel, gate metal or fixed charge, and the layer was put at the interface by hand. The potentials have no explicit long-range electrostatics. PET-MAD's energies favour large dipoles more than r²SCAN's do, so it probably exaggerates differences between layers. The slab's free faces can set its gap. The melt's height is fixed by an assumed volume for each oxide, which the added thickness mostly repeats.", "note": "This is one small glass. Its step scatters from glass to glass by 0.6 to 1.2 V, depending on the layer, so only the mean of many is a prediction. A state's shares are as the DFT code divides it among the atoms, and another division would give other shares.", "zero_of_the_shifts": "The blank only adds HfO₂ to HfO₂, which should shift nothing, yet its vacuum step lies 0.26 ± 0.05 V from that of the stack with no layer, for an unknown cause. So the zero of these shifts is unsure by about that much, and those from the blank were mostly more negative than the measured ones.", "threshold_shift_of_all_cells_V": {"mean": 0.125, "standard_error": 0.074, "cells": 128, "mean_from_the_stack_with_no_layer": 0.389}, "r2SCAN": {"vacuum_step_hafnia_less_silica_eV": -1.661, "slab_gap_eV": 3.395, "highest_filled_state_shares": {"O": 0.96, "Si": 0.0, "Hf": 0.04, "Be": 0.0, "Ti": 0.0}, "lowest_empty_state_shares": {"O": 0.24, "Si": 0.01, "Hf": 0.05, "Be": 0.01, "Ti": 0.69}, "threshold_shift_V": 0.913, "largest_force_left_eV_per_angstrom": 0.086, "dopants": {"Be": {"effective_coordination_number": 3.13, "oxygen_bond_angstrom": 1.575, "share_of_its_oxygens_on_Si": 0.46, "share_of_its_oxygens_on_Hf": 0.38}, "Ti": {"effective_coordination_number": 4.03, "oxygen_bond_angstrom": 1.825, "share_of_its_oxygens_on_Si": 0.56, "share_of_its_oxygens_on_Hf": 0.22}}, "Si_O_Si_bridges": 41, "oxygens_on_one_Si": 14, "O_O_bonds": 0}, "structure_from_the_learned_potentials": {"cell_angstrom": [10.5, 10.5, 28.0], "elements": "O Si Si O Si Si O O O O O O O O Si Si O Si O O Si O Si O O O O O O O O O Si Si Si Si O Si O O O O O O O O O Si Si Si O O Si O Si Si Si O O Si O Si O O O O O O O O Si O O O O Hf O Hf Hf O O Hf O O Hf O O O O O O O O O Hf O O O O Hf Hf O Hf Hf Hf O O Hf O Hf O O Hf Hf Hf O Hf O Hf Hf O Hf O O O O O O O O O O O O Hf O O Hf O O Hf Hf O O O O O Be O O O O Ti O O Ti Be Be Be Be Be O", "tags": "001111010100100111101010100001111000001110011111100001000101111000001001212112212111211222221112121212211222212222211212111111122121111222211212111111111111111111", "positions_angstrom": [[3.792, 8.636, 7.748], [7.759, 6.128, 6.015], [9.68, 1.32, 9.613], [3.694, 7.499, 13.166], [10.422, 8.804, 8.996], [1.186, 9.501, 14.614], [2.529, 9.743, 5.819], [3.961, 4.97, 9.9], [0.84, 8.974, 7.622], [9.521, 7.484, 8.847], [9.82, 1.981, 8.15], [0.315, 0.647, 6.13], [0.383, 9.574, 13.241], [5.934, 2.507, 5.724], [5.158, 8.145, 8.489], [4.878, 9.744, 10.791], [9.684, 3.691, 12.198], [3.209, 1.12, 9.186], [5.047, 9.541, 12.395], [5.305, 6.587, 8.107], [5.019, 8.348, 13.508], [7.894, 6.068, 7.626], [4.132, 4.379, 13.754], [7.062, 10.428, 5.679], [5.994, 2.573, 10.24], [6.581, 5.103, 5.567], [7.075, 1.338, 7.877], [5.059, 8.904, 5.441], [7.426, 7.683, 5.606], [5.019, 8.288, 10.081], [8.023, 6.281, 14.764], [6.138, 0.077, 10.179], [7.191, 2.526, 11.316], [0.003, 4.905, 6.154], [1.467, 10.311, 6.904], [2.9, 5.617, 5.948], [6.392, 8.9, 7.746], [5.436, 4.038, 6.032], [3.95, 3.858, 12.234], [2.784, 5.365, 14.096], [8.333, 1.818, 10.39], [0.161, 3.307, 6.0], [8.515, 2.015, 5.828], [7.301, 1.88, 12.838], [1.196, 6.851, 12.53], [0.705, 8.605, 10.399], [3.017, 2.463, 10.05], [0.622, 3.065, 11.709], [6.063, 1.346, 9.139], [7.073, 1.446, 6.258], [10.377, 5.223, 7.753], [4.625, 1.343, 8.456], [3.629, 8.592, 6.112], [8.932, 5.134, 9.961], [6.535, 8.962, 6.108], [9.963, 1.967, 6.53], [4.356, 5.309, 8.372], [1.574, 4.231, 11.042], [9.2, 5.596, 5.433], [3.152, 3.889, 10.797], [3.475, 10.424, 10.295], [2.292, 6.875, 13.674], [9.626, 10.223, 9.302], [1.372, 5.433, 5.48], [4.016, 4.548, 5.361], [2.956, 5.472, 7.573], [5.168, 4.098, 7.647], [2.117, 0.875, 7.977], [0.346, 1.846, 10.638], [3.246, 7.139, 5.54], [9.157, 5.873, 8.606], [1.373, 2.65, 13.064], [4.312, 7.453, 22.639], [2.259, 3.902, 16.926], [0.815, 10.268, 22.594], [7.832, 7.506, 16.578], [4.32, 9.03, 18.94], [0.814, 3.648, 21.104], [4.315, 8.899, 21.117], [8.152, 8.863, 14.983], [6.066, 5.063, 20.623], [2.488, 5.234, 18.542], [7.758, 6.472, 18.493], [7.751, 3.928, 18.874], [4.313, 3.647, 21.106], [0.143, 5.078, 14.673], [2.85, 9.188, 16.834], [6.066, 10.312, 20.633], [0.813, 5.013, 22.579], [7.812, 10.267, 22.594], [7.816, 5.014, 22.579], [2.564, 5.061, 20.623], [6.378, 7.482, 13.456], [0.858, 6.466, 18.731], [2.71, 10.305, 18.543], [7.811, 2.209, 22.635], [9.733, 6.984, 16.932], [7.811, 7.454, 22.638], [7.422, 4.049, 11.886], [6.063, 6.309, 22.209], [7.906, 3.026, 16.559], [4.312, 2.207, 22.637], [0.814, 8.901, 21.12], [0.368, 2.528, 17.6], [4.097, 2.948, 16.935], [2.564, 2.533, 20.822], [9.564, 7.786, 20.828], [7.814, 8.9, 21.118], [9.562, 10.313, 20.638], [6.126, 5.209, 18.499], [6.063, 7.786, 20.826], [2.563, 10.314, 20.635], [9.563, 6.308, 22.209], [9.562, 1.066, 22.218], [2.563, 6.309, 22.209], [1.086, 9.116, 18.788], [9.545, 5.47, 18.561], [0.814, 2.209, 22.634], [8.787, 10.388, 16.203], [6.063, 1.062, 22.216], [2.661, 6.64, 16.99], [1.422, 3.654, 14.766], [4.209, 3.77, 18.805], [9.065, 1.557, 17.483], [9.518, 4.187, 17.012], [0.241, 9.644, 15.965], [1.662, 7.887, 14.851], [9.563, 2.534, 20.824], [4.318, 10.265, 22.591], [5.171, 0.971, 14.434], [4.315, 5.013, 22.58], [4.34, 6.286, 18.789], [5.998, 3.753, 16.878], [5.943, 6.729, 16.792], [4.305, 7.752, 17.39], [9.564, 5.061, 20.622], [6.062, 2.534, 20.823], [7.812, 3.648, 21.105], [2.564, 7.787, 20.827], [7.523, 1.297, 15.44], [1.039, 7.887, 17.195], [2.564, 1.064, 22.217], [7.96, 9.271, 17.525], [0.814, 7.454, 22.638], [0.538, 2.18, 15.695], [0.722, 3.977, 19.02], [8.315, 3.738, 14.684], [8.756, 4.556, 11.273], [3.7, 3.266, 14.891], [4.131, 0.974, 17.042], [8.912, 7.753, 12.485], [4.843, 8.842, 15.09], [0.051, 8.196, 12.052], [1.834, 1.507, 18.311], [2.439, 0.01, 14.531], [4.044, 0.035, 15.373], [6.58, 6.062, 14.11], [6.625, 1.332, 14.14], [8.274, 3.332, 13.182], [8.018, 7.814, 13.756], [9.142, 5.109, 14.804], [5.523, 5.022, 14.089]]}, "structure_after_r2SCAN": {"cell_angstrom": [10.5, 10.5, 28.0], "elements": "O Si Si O Si Si O O O O O O O O Si Si O Si O O Si O Si O O O O O O O O O Si Si Si Si O Si O O O O O O O O O Si Si Si O O Si O Si Si Si O O Si O Si O O O O O O O O Si O O O O Hf O Hf Hf O O Hf O O Hf O O O O O O O O O Hf O O O O Hf Hf O Hf Hf Hf O O Hf O Hf O O Hf Hf Hf O Hf O Hf Hf O Hf O O O O O O O O O O O O Hf O O Hf O O Hf Hf O O O O O Be O O O O Ti O O Ti Be Be Be Be Be O", "tags": "001111010100100111101010100001111000001110011111100001000101111000001001212112212111211222221112121212211222212222211212111111122121111222211212111111111111111111", "positions_angstrom": [[3.792, 8.636, 7.748], [7.759, 6.128, 6.015], [9.705, 1.287, 9.592], [3.922, 7.362, 13.035], [10.44, 8.788, 8.982], [1.383, 9.378, 14.471], [2.529, 9.743, 5.819], [3.973, 5.0, 9.898], [0.84, 8.974, 7.622], [9.53, 7.474, 8.876], [9.82, 1.981, 8.15], [0.315, 0.647, 6.13], [0.517, 9.452, 13.141], [5.934, 2.507, 5.724], [5.158, 8.145, 8.489], [4.916, 9.744, 10.783], [9.77, 3.609, 12.148], [3.213, 1.106, 9.18], [5.168, 9.496, 12.372], [5.305, 6.587, 8.107], [5.234, 8.223, 13.386], [7.894, 6.068, 7.626], [4.319, 4.296, 13.628], [7.062, 10.428, 5.679], [6.031, 2.58, 10.226], [6.581, 5.103, 5.567], [7.075, 1.338, 7.877], [5.059, 8.904, 5.441], [7.426, 7.683, 5.606], [5.03, 8.291, 10.077], [8.258, 6.138, 14.561], [6.163, 0.081, 10.162], [7.238, 2.506, 11.287], [0.003, 4.905, 6.154], [1.467, 10.311, 6.904], [2.9, 5.617, 5.948], [6.392, 8.9, 7.746], [5.436, 4.038, 6.032], [4.059, 3.783, 12.127], [2.975, 5.264, 14.001], [8.373, 1.802, 10.364], [0.161, 3.307, 6.0], [8.515, 2.015, 5.828], [7.395, 1.818, 12.787], [1.435, 6.759, 12.364], [0.842, 8.599, 10.309], [3.022, 2.472, 9.991], [0.702, 2.992, 11.648], [6.064, 1.349, 9.13], [7.073, 1.446, 6.258], [10.377, 5.223, 7.753], [4.625, 1.343, 8.456], [3.629, 8.592, 6.112], [8.947, 5.112, 9.95], [6.535, 8.962, 6.108], [9.963, 1.967, 6.53], [4.356, 5.309, 8.372], [1.613, 4.211, 11.025], [9.2, 5.596, 5.433], [3.184, 3.877, 10.749], [3.508, 10.442, 10.323], [2.506, 6.761, 13.526], [9.634, 10.189, 9.312], [1.372, 5.433, 5.48], [4.016, 4.548, 5.361], [2.956, 5.472, 7.573], [5.168, 4.098, 7.647], [2.117, 0.875, 7.977], [0.406, 1.783, 10.581], [3.246, 7.139, 5.54], [9.157, 5.873, 8.606], [1.501, 2.516, 12.95], [4.634, 7.252, 22.421], [2.56, 3.713, 16.758], [1.137, 10.066, 22.376], [8.123, 7.33, 16.417], [4.621, 8.847, 18.715], [1.136, 3.447, 20.886], [4.637, 8.698, 20.899], [8.41, 8.708, 14.824], [6.388, 4.862, 20.404], [2.8, 5.06, 18.334], [8.066, 6.257, 18.299], [8.011, 3.698, 18.636], [4.636, 3.446, 20.888], [0.363, 4.926, 14.526], [3.114, 9.033, 16.63], [6.388, 10.112, 20.414], [1.135, 4.812, 22.361], [8.134, 10.066, 22.375], [8.138, 4.813, 22.361], [2.886, 4.86, 20.405], [6.6, 7.377, 13.284], [1.173, 6.297, 18.532], [2.997, 10.135, 18.354], [8.134, 2.008, 22.417], [10.027, 6.804, 16.737], [8.134, 7.253, 22.42], [7.507, 4.008, 11.887], [6.385, 6.108, 21.991], [8.176, 2.856, 16.492], [4.634, 2.006, 22.419], [1.136, 8.7, 20.901], [0.623, 2.322, 17.463], [4.391, 2.781, 16.714], [2.887, 2.332, 20.604], [9.886, 7.585, 20.609], [8.136, 8.699, 20.9], [9.885, 10.112, 20.419], [6.399, 5.036, 18.288], [6.385, 7.585, 20.608], [2.885, 10.113, 20.417], [9.885, 6.107, 21.991], [9.884, 0.865, 22.0], [2.886, 6.108, 21.991], [1.392, 8.916, 18.609], [9.883, 5.306, 18.363], [1.136, 2.008, 22.416], [9.01, 10.22, 16.069], [6.385, 0.861, 21.998], [2.95, 6.474, 16.78], [1.646, 3.508, 14.645], [4.516, 3.592, 18.599], [9.336, 1.352, 17.35], [9.828, 3.99, 16.86], [0.482, 9.507, 15.846], [1.873, 7.766, 14.698], [9.885, 2.333, 20.606], [4.64, 10.064, 22.373], [5.369, 0.857, 14.422], [4.637, 4.812, 22.361], [4.638, 6.117, 18.573], [6.259, 3.599, 16.67], [6.242, 6.554, 16.603], [4.594, 7.588, 17.162], [9.887, 4.86, 20.404], [6.384, 2.333, 20.605], [8.134, 3.447, 20.887], [2.886, 7.586, 20.609], [7.748, 1.14, 15.347], [1.325, 7.719, 17.004], [2.886, 0.863, 21.999], [8.193, 9.079, 17.377], [1.136, 7.252, 22.42], [0.831, 1.989, 15.565], [1.038, 3.817, 18.822], [8.524, 3.601, 14.612], [8.837, 4.51, 11.257], [3.93, 3.132, 14.708], [4.296, 0.817, 16.925], [9.102, 7.582, 12.318], [5.086, 8.669, 14.985], [0.233, 8.075, 11.936], [2.009, 1.282, 18.254], [2.654, -0.14, 14.35], [4.221, -0.15, 15.264], [6.798, 5.946, 13.935], [6.813, 1.216, 14.094], [8.399, 3.217, 13.125], [8.243, 7.669, 13.603], [9.362, 4.955, 14.629], [5.699, 4.952, 13.96]]}, "run_times": ["melt and quench of 2 cells with the learned potential PET-MAD, 64 runs (162 atoms): 3,351 to 7,059 s each on 4 vCPUs (AMD EPYC).", "r²SCAN relaxation, 128 runs (162 atoms): 124 to 1,234 s each on 16 vCPUs (AMD EPYC, Intel Xeon).", "HSE06 single point, 4 runs (162 atoms): 381 to 1,154 s each on 16 vCPUs (AMD EPYC, Intel Xeon)."]}